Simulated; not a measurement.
{"formula": "VRhGa", "space_group": "P6_3/mmc", "property": "plasma frequency and Fermi velocity", "method": {"name": "r²SCAN", "program": "The DFT code and BoltzTraP2 26.3.1", "known_error": "In our tests on 28 metals, its plasma frequencies missed the measured ones by 13% in the median and were mostly too high, most of all in the magnets Fe and FeSn, at 1.7 and 2.6 times the measured."}, "notes": ["BoltzTraP2 interpolated the bands from 776 irreducible k-points. The sums over the Fermi surface are at 300 K, without spin–orbit coupling. The plasma frequency is Drude's, unscreened. All electrons are taken to have one mean free path λ, which isn't calculated. Correlations that make electrons heavier are left out.", "These are the figures of the magnetic order that is given, and can change much with that order."], "caution": "The crystal's structure or ground state is in some doubt; see the notes after the results.", "structure": {"cell": {"a": 4.344, "c": 5.065}, "sites": [["V", "2a", 0, 0, 0], ["Rh", "2c", "1/3", "2/3", 0.25], ["Ga", "2d", "1/3", "2/3", 0.75]], "relaxed_in": "r²SCAN", "starting_structure": "a calculated one from the Alexandria database"}, "values": {"plasma_frequency_eV": 3.44, "rms_fermi_velocity_1e5_m_per_s": 3.3, "resistivity_times_mean_free_path_1e-16_ohm_m2": 14.6, "lowest_plasma_frequency_eV": 1.75, "highest_plasma_frequency_eV": 4.02, "resistivity_times_mean_free_path_along_best_axis_1e-16_ohm_m2": 11.0, "resistivity_times_mean_free_path_along_worst_axis_1e-16_ohm_m2": 44.2}, "ground_state": {"method": "r²SCAN", "program": "dft", "energy_above_hull_meV_per_atom": 4, "magnetic_order": "antiferromagnetic"}, "notes_on_the_results": {"notes": ["The plasma frequency is 4.02 eV in the ab plane and 1.75 along c, with a root mean square of 3.44. On their own k-mesh, these sums have 0.57 states per eV and atom at the Fermi level.", "The resistivity times λ is 11.0 × 10⁻¹⁶ Ω m² in the ab plane and 44.2 along c, with a harmonic mean of 14.6.", "The remaining notes are on the crystal's structure and ground state.", "Only some starts reach its moments, and DFT often gives such a metal moments that the real one lacks, so this one's may not be real."]}, "run_times": {"this_property": ["r²SCAN single point with band energies, 5 runs (6 atoms, 1,440 k-points, spin-polarised): from 12 s (bands at 120 k-points) to 19 s (bands at 320 k-points) on 16 vCPUs (AMD EPYC), summing to 78 s.", "BoltzTraP2, band interpolation and Boltzmann transport, 3 runs (6 atoms, 14 bands): from 8 s (120 irreducible k-points) to 11 s (776 irreducible k-points) on 4 vCPUs (Intel Xeon), summing to 27 s.", "Together these used 23 vCPU-minutes."]}}